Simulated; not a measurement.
{"formula": "Sc2TaRu3", "space_group": "Cmmm", "property": "Mössbauer parameters", "of": {"nucleus": "99Ru"}, "method": {"name": "r²SCAN", "program": "dft", "known_error": "In our tests its isomer shifts missed 11 measured ones by 0.06 mm/s on average, of a range of 1.9."}, "notes": ["The parameters are for atoms at rest. Velocities are for the γ ray of 89.4 keV. The coupling is eQVzz, for the excited level's tabulated quadrupole moment Q of +231 mb (Stone, IAEA, INDC(NDS)-0833, 2021). A site's number counts its element's sites in the structure's order.", "The isomer shift is against Ru metal, from the density at the nucleus by a straight line that is fitted to the measured shifts of 11 sites. Four of those are complex ions, which we calculated in salts of our own choice. We haven't compared this nucleus's calculated couplings with measured ones.", "Spin–orbit coupling is left out, which can move the gradients at and beside Ta. In our tests it moved some heavy elements' by next to nothing, and Bi's in Bi₂Se₃ by over half.", "Where the asymmetry is near 1, the signs and Vzz's axis say little."], "caution": "The crystal's structure or ground state is in some doubt; see the notes after the results.", "structure": {"cell": {"a": 4.519, "b": 13.48, "c": 3.165}, "sites": [["Sc", "4i", 0, 0.3323, 0], ["Ta", "2a", 0, 0, 0], ["Ru", "2c", 0.5, 0, 0.5], ["Ru", "4j", 0, 0.1588, 0.5]], "relaxed_in": "r²SCAN", "starting_structure": "a calculated one from the Alexandria database"}, "values": {"sites": {"Ru1": {"isomer_shift_mm_per_s": -0.08, "quadrupole_coupling_mm_per_s": -0.18, "Vzz_1e21_V_per_m2": -2.38, "asymmetry": 0.83, "Vzz_axis": "along a"}, "Ru2": {"isomer_shift_mm_per_s": -0.07, "quadrupole_coupling_mm_per_s": -0.07, "Vzz_1e21_V_per_m2": -0.9, "asymmetry": 0.68, "Vzz_axis": "along c"}}, "mean_isomer_shift_mm_per_s": -0.07}, "ground_state": {"method": "r²SCAN", "program": "dft", "energy_above_hull_meV_per_atom": 6, "magnetic_order": "none"}, "notes_on_the_results": {"notes": ["At Ru1, a coarser mesh of k-points changes the quadrupole coupling by 0.01 mm/s.", "At Ru2, a coarser mesh of k-points changes the quadrupole coupling by 0.01 mm/s.", "By Löwdin's projections, Ru1's d orbitals hold 7.45 electrons, and dxy + dx²−y² − (dxz + dyz)/2 − dz² is +0.13, with z along the axis of Vzz; Ru2's d orbitals hold 7.51 electrons, and dxy + dx²−y² − (dxz + dyz)/2 − dz² is −0.01, with z along the axis of Vzz. These counts move charge from anions to cations, so they compare only between sites with like neighbours, and to about 0.03 electron. A positive imbalance makes Vzz more positive, but uneven p orbitals, which aren't counted, often outweigh it.", "The remaining notes are on the crystal's structure and ground state.", "The crystal lies 6 meV per atom above another structure of this formula, one built by analogy with a form of Sc₂VRu₃, in space group Cmmm too but with its atoms arranged differently."]}, "run_times": {"this_property": ["r²SCAN single point with electric field gradients (6 atoms, 3,888 k-points): 24 s on 16 vCPUs (AMD EPYC).", "r²SCAN single point with electric field gradients (6 atoms, 1,920 k-points): 35 s on 4 vCPUs (AMD EPYC).", "r²SCAN single point (6 atoms, 936 k-points): 22 s on 4 vCPUs (AMD EPYC).", "Together these used 10 vCPU-minutes."]}}